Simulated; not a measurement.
{"formula": "Rb3(O2)F2", "space_group": "Immm", "property": "a calculation that gave no result", "of": {"calculation": "the spins' linear response", "settings": {"transition": "Curie", "functional": "r2SCAN"}}, "method": {"name": "the spins' linear response, for the crystal as relaxed in r²SCAN", "program": "dft"}, "notes": ["The remaining notes are on the crystal's structure and ground state.", "Where the moments lie on non-metals, the gap in r²SCAN can be far narrower than a hybrid functional's.", "r²SCAN can choose the wrong magnetic order, or give one to a crystal that really has none."], "caution": "The crystal's structure or ground state is in some doubt; see the notes after the results.", "structure": {"cell": {"a": 4.231, "b": 5.624, "c": 12.799}, "sites": [["Rb", "2a", 0, 0, 0], ["Rb", "4i", 0, 0, 0.3037], ["O", "4j", 0.5, 0, 0.4481], ["F", "4j", 0.5, 0, 0.1628]], "relaxed_in": "r²SCAN", "starting_structure": "a calculated one from the Alexandria database"}, "ground_state": {"method": "r²SCAN", "program": "dft", "energy_above_hull_meV_per_atom": 23, "magnetic_order": "ferromagnetic", "kind_of_order_is_decided_in_this_method": false}, "notes_on_the_results": {"notes": ["The calculation in r²SCAN gave no ordering temperature. The response couldn't be completed, as happens where a moment dies on the finer mesh or the state is unstable, so there are no values.", "The remaining notes are on the crystal's structure and ground state.", "The magnetic order is undecided, since the lowest states are too close to rank with confidence.", "The gap depends on the order: in r²SCAN and on the same k-points, another state, with opposed spins and no net moment, has a gap that is 0.09 eV wider."]}, "run_times": {"this_calculation": ["r²SCAN single point (7 atoms, 120 k-points, spin-polarised, light settings): 11 s on 4 vCPUs (Intel Xeon).", "r²SCAN single point with exchange couplings, stopped by an error (7 atoms, 135 k-points, spin-polarised): 53 s on 16 vCPUs (Intel Xeon).", "Together these used 15 vCPU-minutes."]}}